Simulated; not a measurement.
{"formula": "Ag6(TeO6)(O2)", "space_group": "R-3", "property": "band gap", "method": {"name": "HSE06, without phonons or spin–orbit coupling, but for the values that name the coupling", "program": "dft", "known_error": "We have no test on such magnets, and in our tests on 44 magnetic insulators of 3d metals HSE06 missed the measured gap by 0.7 eV on average."}, "notes": ["Whether the gap is direct is judged in the zone of the magnetic cell, which is twice as large as the crystal's primitive cell and folds its bands.", "That is with the moments along c, and is only an estimate, since a magnet's band edges may be other states in the two methods.", "The remaining notes are on the crystal's structure and ground state.", "r²SCAN can choose the wrong magnetic order, or give one to a crystal that really has none."], "caution": "The crystal's structure or ground state is in some doubt; see the notes after the results.", "structure": {"cell": {"a": 8.895, "c": 9.121}, "sites": [["Ag", "18f", 0.0387, 0.2549, 0.6941], ["Te", "3a", 0, 0, 0], ["O", "6c", 0, 0, 0.4272], ["O", "18f", 0.0913, 0.2087, 0.1211]], "relaxed_in": "r²SCAN", "starting_structure": "a calculated one from the Alexandria database"}, "values": {"band_gap_eV": 0.67, "gap_type": "indirect", "least_direct_gap_eV": 0.71, "band_gap_with_spin_orbit_eV": 0.67, "sizes_of_the_largest_moments_within_atomic_spheres_μB": {"O": 0.41}}, "ground_state": {"method": "r²SCAN", "program": "dft", "energy_above_hull_meV_per_atom": 42, "band_gap_eV": 0.1, "band_gap_with_spin_orbit_eV": 0.1, "magnetic_order": "antiferromagnetic"}, "notes_on_the_results": {"notes": ["Spin–orbit coupling doesn't change the gap in r²SCAN on this structure, and so is taken not to change HSE06's.", "The coupling changes the ground state's gap, and its direct gaps on average, by so little that the bands are taken not to be inverted by it.", "The remaining notes are on the crystal's structure and ground state.", "The ground state's band edges weren't searched for again with spin–orbit coupling, so its gap with that may be too wide."]}, "run_times": {"this_property": ["HSE06 single point with band energies, 2 runs (30 atoms, 18 k-points, bands at 7 k-points, spin-polarised): 2.0 to 2.5 min each on 16 vCPUs (AMD EPYC).", "PBEsol+U single point (30 atoms, 9 k-points, spin-polarised): 3 s on one H100 GPU.", "HSE06 single point (30 atoms, 18 k-points, spin-polarised): 8.5 min on 16 vCPUs (AMD EPYC).", "Together these used 3.4 vCPU-hours and 3 s of an H100."]}}